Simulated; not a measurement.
{"formula": "NaAgC2", "space_group": "P4/mmm", "property": "band gap", "method": {"name": "HSE06, without phonons or spin–orbit coupling, but for the values that name the coupling", "program": "dft", "known_error": "In our tests on 80 compounds of Cu or Ag, HSE06 missed the measured gap by 0.35 eV on average, and was usually too narrow."}, "structure": {"cell": {"a": 3.72, "c": 5.311}, "sites": [["Na", "1a", 0, 0, 0], ["Ag", "1d", 0.5, 0.5, 0.5], ["C", "2h", 0.5, 0.5, 0.1166]], "relaxed_in": "r²SCAN", "starting_structure": "a calculated one from the Materials Cloud three-dimensional crystals database, as copied in the data set Massive Atomic Diversity"}, "values": {"band_gap_eV": 1.92, "gap_type": "indirect", "valence_top_at": "M", "conduction_bottom_at": "R", "least_direct_gap_eV": 2.69, "least_direct_gap_at": "R", "band_gap_with_spin_orbit_eV": 1.91}, "ground_state": {"method": "r²SCAN", "program": "dft", "energy_above_hull_meV_per_atom": 396, "band_gap_eV": 1.2, "magnetic_order": "none"}, "notes_on_the_results": {"notes": ["The gap with spin–orbit coupling is HSE06's, less the 0.01 eV that the coupling takes from the gap in r²SCAN on this structure."]}, "run_times": {"this_property": ["HSE06 single point with band energies (4 atoms, 245 k-points, bands at 2 k-points): 11 s on 16 vCPUs (AMD EPYC).", "r²SCAN+SOC single point with band energies (4 atoms, 108 k-points, with a search for the band edges over many further k-points): 6 s on 4 vCPUs (AMD EPYC).", "Together these used 3.3 vCPU-minutes.", "Of these, the runs added for a study of the band edges with spin–orbit coupling (methods run: r²SCAN+SOC) used 24 vCPU-seconds.", "A calculation may also rest on runs that weren't added for it."]}}